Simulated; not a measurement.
{"formula": "CuP2", "space_group": "P2_1/c", "property": "relaxed structure and ground state", "method": {"name": "vdW-DF-cx", "program": "VASP 6.6.1", "in_general": "The crystal is relaxed with density functional theory in VASP, a plane-wave PAW code, using vdW-DF-cx, a nonlocal van der Waals functional, with spin. DFT starts from a learned potential's guess (PET-MAD or PET-OMat) where that lies near the starting structure, and from the starting structure too where the guess goes far. A few collinear magnetic orders are tried wherever a moment survives, and the relaxation keeps the starting symmetry unless such an order lowers it. All this is at 0 K, for perfectly ordered crystals, without zero-point energy, spin–orbit coupling or a Hubbard U. VASP gives the energies, forces and stresses, and our own optimiser moves the atoms and the cell, with the stress corrected for the finite cutoff."}, "structure": {"cell": {"a": 5.765, "b": 4.786, "c": 7.471, "beta": 112.82}, "sites": [["Cu", "4e", 0.1449, 0.0346, 0.4172], ["P", "4e", 0.2434, 0.7225, 0.697], ["P", "4e", 0.4049, 0.1187, 0.0788]], "relaxed_in": "vdW-DF-cx", "starting_structure": "a measured one from the Crystallography Open Database", "before_relaxation": {"space_group": "P2_1/c", "cell": {"a": 5.802, "b": 4.807, "c": 7.525, "beta": 112.68}, "sites": [["Cu", "4e", 0.1435, 0.0395, 0.4158], ["P", "4e", 0.2493, 0.7212, 0.6989], ["P", "4e", 0.4066, 0.1147, 0.0805]]}}, "values": {"volume_Å3_per_atom": 15.84, "density_g_per_cm3": 4.39, "formation_energy_eV_per_atom": -0.132, "band_gap_eV": 0.76, "least_direct_gap_eV": 0.84, "magnetic_order": "none"}, "measured": ["Measured at an unlisted temperature: a = 5.802 Å, b = 4.807 Å, c = 7.525 Å and β = 112.68° (Acta Chemica Scandinavica 19, 229, 1965; COD 1541349). The relaxed volume is 1.9% smaller. In the measured cell, the relaxed fractional coordinates put every atom within 0.04 Å of its measured place."], "notes_on_the_results": {"notes": ["Relaxed CuP₂: space group P2_1/c, 12 atoms in the primitive cell, 15.84 Å³ per atom, 4.39 g/cm³", "Neighbours: Cu has 4 P at 2.25 to 2.45 Å and 1 Cu at 2.46 Å [CuP₄, with angles of 96 to 119°; 1 more P at 3.26 Å]. P1 has 2 P at 2.20 and 2.23 Å and 3 Cu (1 at 2.30, 1 at 2.37 and 1 at 2.45 Å). P2 has 3 P (1 at 2.20, 1 at 2.21 and 1 at 2.23 Å) and 1 Cu at 2.25 Å.", "Formation energy: −0.132 eV per atom, from fcc Cu (space group Fm-3m) and black P (space group Cmce; measured enthalpies start from red P or else from white P, which lies higher).", "Magnetism: no moments survive from a start with parallel spins.", "Band gap (vdW-DF-cx): 0.76 eV, indirect, from a point near k = (0, 0.33, 0) to a point near k = (0.08, 0, 0.17). The least direct gap is 0.84 eV, at a point near k = (0.02, 0, 0.18). Here k is in the reciprocal axes of the conventional cell."]}, "run_times": {"this_calculation": ["VASP, vdW-DF-cx single point, 3 runs (12 atoms): from 30 s (24 k-points, spin-polarised, light settings) to 90 s (128 k-points) on 16 vCPUs, summing to 3.0 min.", "The learned potential PET-OMat, finite-difference Hessian to precondition DFT's relaxation, 2 runs (12 atoms): 9 to 11 s each on 4 vCPUs (AMD EPYC).", "VASP, vdW-DF-cx relaxation, 2 runs (12 atoms): 93 s (24 k-points, 4 steps) and 1.8 min (60 k-points, 3 steps) on 16 vCPUs.", "VASP, vdW-DF-cx single point with band energies (12 atoms, 120 k-points, bands at 287 k-points): 2.3 min on 16 vCPUs (AMD EPYC).", "Together these used 2.3 vCPU-hours."]}}